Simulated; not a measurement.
{"formula": "RbGaO2", "space_group": "Pbca", "property": "electric field gradients and quadrupole couplings", "method": {"name": "r²SCAN", "program": "dft", "known_error": "In our tests on 74 crystals, 83 quadrupole couplings of various elements lay typically 10% from the measured ones, and within 25% four times in five, though small ones can be far off."}, "notes": ["The gradients are for atoms at rest. Vzz is the tensor's principal value of largest size. A coupling is the size of eQVzz/h, for the isotope's tabulated quadrupole moment Q (Stone, IAEA, INDC(NDS)-0833, 2021). A site's number counts its element's sites in the structure's order.", "The remaining notes are on the crystal's structure and ground state.", "The gap in r²SCAN is typically 20 to 30% too narrow, by our tests."], "caution": "Some of these results are doubtful; see the notes after them.", "values": {"sites": {"Rb1": {"Vzz_1e21_V_per_m2": 2.92, "asymmetry": 0.87, "isotope": "87Rb", "quadrupole_coupling_size_MHz": 9.43, "highest_NQR_line_MHz": 5.28}, "Rb2": {"Vzz_1e21_V_per_m2": -3.86, "asymmetry": 0.05, "isotope": "87Rb", "quadrupole_coupling_size_MHz": 12.4, "highest_NQR_line_MHz": 6.23}, "Ga1": {"Vzz_1e21_V_per_m2": -1.14, "asymmetry": 0.62, "Vzz_axis": "at 22° to its shortest bond (to O)", "isotope": "69Ga", "quadrupole_coupling_size_MHz": 4.72, "highest_NQR_line_MHz": 2.51}, "Ga2": {"Vzz_1e21_V_per_m2": 1.09, "asymmetry": 0.45, "Vzz_axis": "at 52° to its shortest bond (to O)", "isotope": "69Ga", "quadrupole_coupling_size_MHz": 4.51, "highest_NQR_line_MHz": 2.33}, "O1": {"Vzz_1e21_V_per_m2": 8.66, "asymmetry": 0.2, "isotope": "17O", "quadrupole_coupling_size_MHz": 5.36, "highest_NQR_line_MHz": 1.6}, "O2": {"Vzz_1e21_V_per_m2": 9.13, "asymmetry": 0.17, "isotope": "17O", "quadrupole_coupling_size_MHz": 5.65, "highest_NQR_line_MHz": 1.69}, "O3": {"Vzz_1e21_V_per_m2": 8.8, "asymmetry": 0.28, "isotope": "17O", "quadrupole_coupling_size_MHz": 5.45, "highest_NQR_line_MHz": 1.61}, "O4": {"Vzz_1e21_V_per_m2": 9.01, "asymmetry": 0.21, "isotope": "17O", "quadrupole_coupling_size_MHz": 5.58, "highest_NQR_line_MHz": 1.66}}}, "structure": {"cell": {"a": 5.627, "b": 11.311, "c": 16.287}, "sites": [["Rb", "8c", 0.1969, 0.2387, 0.1859], ["Rb", "8c", 0.2451, 0.0152, 0.5631], ["Ga", "8c", 0.2128, 0.2398, 0.4368], ["Ga", "8c", 0.2427, 0.006, 0.8119], ["O", "8c", 0.0522, 0.5193, 0.2213], ["O", "8c", 0.084, 0.7112, 0.0187], ["O", "8c", 0.1748, 0.5972, 0.3965], ["O", "8c", 0.1882, 0.1578, 0.8492]], "relaxed_in": "r²SCAN", "starting_structure": "a calculated one from the Materials Cloud three-dimensional crystals database, as copied in the data set Massive Atomic Diversity"}, "ground_state": {"method": "r²SCAN", "program": "dft", "energy_above_hull_meV_per_atom": 0, "magnetic_order": "none"}, "notes_on_the_results": {"notes": ["By Löwdin's projections, Ga1's p orbital along the axis of Vzz holds 0.47 electrons, and the two across it 0.46 each on average; Ga2's p orbital along the axis of Vzz holds 0.47 electrons, and the two across it 0.46 each on average. These counts move charge from anions to cations, so they compare only between sites with like neighbours, and to about 0.03 electron. In our tests an imbalance of under 0.2 electron followed the gradient poorly.", "Where the asymmetry is near 1, Vzz's sign and axis say little."]}, "run_times": {"this_property": ["r²SCAN single point with electric field gradients (64 atoms, 40 k-points): 23 s on 16 vCPUs (AMD EPYC).", "r²SCAN single point (64 atoms, 40 k-points): 87 s on 16 vCPUs (Intel Xeon).", "Together these used 29 vCPU-minutes."]}}